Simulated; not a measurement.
{"formula": "Zr", "space_group": "P6_3/mmc", "property": "the thermal expansion, the Grüneisen parameter, and the volume and bulk modulus when warm", "method": {"name": "quasi-harmonic phonons, starting from the crystal as relaxed in r²SCAN", "program": "The DFT code; the learned potential PET-OMAD; the learned potential PET-MAD; the learned potential PET-OMat", "settings": {"functional": "r2SCAN", "axes": false}, "run_in": "r²SCAN", "by_quantity": ["bulk modulus: r²SCAN, Reuss's bound at 300 K", "Grüneisen parameter: r²SCAN, quasi-harmonic to first order, at 300 K", "heat capacity: r²SCAN, quasi-harmonic to first order, at constant pressure, with the electrons' part, if any, at 300 K", "linear thermal expansion: r²SCAN, quasi-harmonic to first order, at 300 K; a mean over directions", "mean linear thermal expansion: r²SCAN, quasi-harmonic to first order; a mean over directions"], "in_general": "Phonons at a few wavevectors are calculated with the crystal pulled and pushed, after relaxing it in the chosen functional. Grüneisen's relation gives the expansion, at the volume of 0 K. Further anharmonicity and magnetic disorder are left out. For 50 simple crystals at 300 K, PBEsol and r²SCAN were typically 5–10% off measurement, and one time in ten a quarter off (Adachi, 2009; Corruccini and Gniewek, 1961; others). The DFT code gives the forces and stresses. Our own scripts take the compliance and the phonons by finite differences, and sum over the modes. Learned potentials, on structures that they relaxed, usually guide the choice of wavevectors and swelling.", "caveats": ["Learned potentials only chose its wavevectors and screened its stability.", "This first-order formula was chosen here over the full quasi-harmonic one because it matched measured expansions better, and this crystal may have been among those compared."]}, "structure": {"cell": {"a": 3.246, "c": 5.153}, "sites": [["Zr", "2c", "1/3", "2/3", 0.25]], "relaxed_in": "r²SCAN", "starting_structure": "a measured one from the Crystallography Open Database"}, "values": {"mean_linear_thermal_expansion_at_300_K_by_r²SCAN_in_10⁻⁶/K": 6.2, "mean_linear_thermal_expansion_from_300_to_1000_K_by_r²SCAN_in_10⁻⁶/K": 6.5, "mean_Grüneisen_parameter_at_300_K_by_r²SCAN": 1.01, "thermal_pressure_coefficient_at_300_K_by_r²SCAN_in_MPa/K": 1.77, "Reuss_bulk_modulus_at_300_K_by_r²SCAN_in_GPa": "93.4 (and 94.8 at 0 K without vibrations)", "heat_capacity_at_constant_pressure_at_300_K_by_r²SCAN_in_J/(K·mol_of_atoms)": 24.9, "volume_at_300_K_with_vibrations_by_r²SCAN_in_Å³_per_atom": "23.64 (and 23.50 without them)", "mean_linear_thermal_expansion_at_300_K_in_the_full_quasi-harmonic_approximation_by_r²SCAN_in_10⁻⁶/K": 6.4, "share_of_the_positive_part_of_the_expansion_at_300_K_that_modes_with_a_negative_Grüneisen_parameter_cancel_by_r²SCAN_in_%": 0}, "notes_on_the_results": {"notes": ["Thermal expansion, quasi-harmonic to first order, in the DFT code with r²SCAN. The phonons are frozen waves at 8 special wavevectors, in supercells of up to 12 atoms, with the crystal pulled and pushed by up to 0.8%. The wavevectors were chosen by the learned potentials PET-OMAD and PET-MAD, which give 6.8 and 5.2 × 10⁻⁶/K for the mean coefficient, on structures that the potentials relaxed and DFT didn't. In our tests such a set typically missed a denser one's mean coefficient by 1%, and one time in ten by 4%.", "At 300 K the mean linear coefficient is 6.2 × 10⁻⁶/K. The mean coefficient is 4.5 at 100 K, 5.9 at 200 K, 6.4 at 400 K, 6.5 at 500 K, 6.6 at 700 K, 6.7 at 1000 K and 6.8 at 1300 K, and averages 6.5 from 300 to 1000 K. The modes and the stiffness are kept as at 0 K, so a real crystal's coefficient usually rises further when hot.", "At 300 K the coefficient is the mean Grüneisen parameter, 1.01, times the heat capacity, 1.74 J/(K cm³), over three times the bulk modulus, 94.4 GPa by Reuss's bound, all at the volume that zero-point motion gives at 0 K. The first two multiply to the thermal pressure coefficient, by which the pressure rises at fixed volume: 1.77 MPa/K. The full quasi-harmonic approximation, which lets the crystal soften as it swells and here, as a simplification, takes each frequency as a straight line in the strain, gives 6.4 × 10⁻⁶/K, which is no surer.", "The lowest third of the modes, at 82 cm⁻¹ on average, have a Grüneisen parameter of 0.60, and add 1.2 × 10⁻⁶/K to the mean coefficient. For the middle third (133 cm⁻¹) those are 1.06 and 2.1, and for the highest (172 cm⁻¹) 1.42 and 2.8. In our test, a finer set of wavevectors typically moved such a parameter by under 0.1, but by up to 0.4, and a frequency by up to 6%. The electrons add 0.1 × 10⁻⁶/K to the mean coefficient. Modes with a negative Grüneisen parameter cancel under 1% of what the rest adds.", "Zero-point motion changes the static crystal's volume by +0.20%, and warming to 300 K by a further +0.41%, which makes 23.64 Å³ per atom. That takes the bulk modulus from the static crystal's 94.8 GPa to 93.4. The heat capacity at 300 K is 24.7 J/(K·mol of atoms) at constant volume, and 24.9 at constant pressure. Of each, 0.6 is the electrons'.", "The calculated modes' frequencies follow, in cm⁻¹ at the volume of 0 K, with each one's Grüneisen parameter under an even pressure in brackets. At q = (1/6, 0, 0), which stands for 7.4% of the zone: 43 (0.03), 44 (0.38), 90 (1.17), 112 (0.13), 126 (0.44), 146 (2.79). At q = (1/6, 0, 1/3), which stands for 14.8% of the zone: 65 (0.17), 73 (0.61), 95 (0.02), 107 (0.60), 125 (1.09), 154 (1.51). At M, which stands for 3.7% of the zone: 72 (−0.08), 77 (0.73), 158 (0.78), 158 (1.54), 174 (1.87), 177 (1.70). At q = (1/2, 0, 1/3), which stands for 7.4% of the zone: 97 (0.27), 112 (0.64), 141 (1.24), 144 (0.85), 179 (1.78), 188 (1.54). At q = (1/6, 1/6, 0), which stands for 7.4% of the zone: 70 (0.36), 91 (0.79), 109 (1.10), 152 (2.24), 154 (0.94), 157 (1.12). At q = (1/6, 1/6, 1/3), which stands for 14.8% of the zone: 80 (0.54), 94 (0.84), 133 (0.93), 136 (0.71), 152 (1.38), 169 (1.46). At q = (1/3, 1/6, 0), which stands for 14.8% of the zone: 87 (0.77), 105 (0.85), 144 (1.32), 152 (1.63), 167 (1.55), 189 (1.39). At q = (1/3, 1/6, 1/3), which stands for 29.6% of the zone: 77 (0.70), 102 (1.07), 147 (0.92), 168 (1.01), 177 (1.63), 183 (1.56). Here q is in the reciprocal axes of the conventional cell.", "In DFT the crystal is stable at the wavevectors that were calculated, near the volume that zero-point motion gives it, and hasn't been tested elsewhere. The electrons are smeared by 0.25 eV, which can hide an instability that comes from states near the Fermi level. The crystal is stable throughout the zone in the learned potentials PET-OMAD, PET-MAD and PET-OMat, on structures that the potentials relaxed and DFT didn't. Left out are defects, melting and other changes of phase, and any anharmonicity beyond the modes' shift with strain."], "on_the_method": {"caveats": ["The wavevectors were chosen by the learned potentials PET-OMAD and PET-MAD, which give 6.8 and 5.2 × 10⁻⁶/K for the mean coefficient, on structures that the potentials relaxed and DFT didn't. In our tests such a set typically missed a denser one's mean coefficient by 1%, and one time in ten by 4%.", "For the middle third (133 cm⁻¹) those are 1.06 and 2.1, and for the highest (172 cm⁻¹) 1.42 and 2.8. In our test, a finer set of wavevectors typically moved such a parameter by under 0.1, but by up to 0.4, and a frequency by up to 6%."]}}, "run_times": {"this_calculation": ["The learned potential PET-OMAD, relaxation, and quasi-harmonic phonons in supercells (2-atom unit cell): 23 s on 4 vCPUs (AMD EPYC).", "The learned potential PET-MAD, relaxation, and quasi-harmonic phonons in supercells (2-atom unit cell): 28 s on 4 vCPUs (AMD EPYC).", "The learned potential PET-OMat, relaxation, and quasi-harmonic phonons in supercells (2-atom unit cell): 22 s on 4 vCPUs (AMD EPYC).", "r²SCAN single point, 10 runs: from 5 s (2 atoms, 5,733 k-points) to 19 s (4 atoms, 288 k-points) on 4 vCPUs (AMD EPYC), summing to 86 s.", "r²SCAN single point, 24 runs (12 atoms): from 9 s (96 k-points) to 26 s (100 k-points) on 16 vCPUs, summing to 5.9 min.", "Together these used 1.8 vCPU-hours."]}}